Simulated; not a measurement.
{"formula": "YMnNi2", "space_group": "R-3m", "property": "altermagnetism and spin splitting", "method": {"name": "r²SCAN", "program": "dft", "known_error": "Its classing of a given order agreed with a second analysis for all 137 antiferromagnets in our tests, so it is as sure as the calculated order and structure."}, "notes": ["The remaining notes are on the crystal's structure and ground state.", "r²SCAN can give a metal moments that are too large, or that the real one lacks, and can choose the wrong order."], "caution": "The crystal's structure or ground state is in some doubt; see the notes after the results.", "values": {"is_altermagnet": false, "largest_spin_moment_within_a_sphere_μB": 3.51}, "structure": {"cell": {"a": 4.111, "c": 13.73}, "sites": [["Y", "3a", 0, 0, 0], ["Mn", "3b", 0, 0, 0.5], ["Ni", "6c", 0, 0, 0.2007]], "relaxed_in": "r²SCAN", "starting_structure": "a calculated one from the Alexandria database"}, "ground_state": {"method": "r²SCAN", "program": "dft", "energy_above_hull_meV_per_atom": 42, "magnetic_order": "antiferromagnetic"}, "notes_on_the_results": {"notes": ["In the calculated order, spins are opposed in 2/3 of the Mn–Mn pairs at 4.11 Å and in 1/3 at 5.16 Å. The real crystal's pattern can be another.", "It isn't an altermagnet, since a translation takes one spin's atoms to the other's, which makes the two spins' bands the same at every k-point. None of the orders that were searched is one.", "The remaining notes are on the crystal's structure and ground state.", "In its magnetic order, a distortion strains the crystal by up to 0.8% and shifts atoms by up to 0.01 Å, which is averaged out in the structure that is given."]}}